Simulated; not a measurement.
{"formula": "Y2Ti2O7", "space_group": "Fd-3m", "property": "an insulator's quasiparticle gap, with spin–orbit coupling", "method": {"name": "G₀W₀ with spin–orbit coupling, starting from the crystal as relaxed in r²SCAN", "program": "dft", "run_in": "G₀W₀ with spin–orbit coupling", "as_run": ["G₀W₀ from r²SCAN, by the DFT code, on the structure that r²SCAN relaxed in the DFT code, with the screening's full dependence on frequency and without phonons. Each band edge is then moved as spin–orbit coupling moves it in r²SCAN."], "by_quantity": ["band gap, least direct gap: G₀W₀ from r²SCAN, plus r²SCAN's shift by spin–orbit coupling"], "in_general": "One step of many-body perturbation theory corrects the band edges, usually r²SCAN's. With elements beyond Ni, each then moves as spin–orbit coupling moves it in r²SCAN. Excitons and phonons are left out. On 23 heavy-atom crystals it missed measured gaps by 0.2 eV on average and 0.9 at worst, mostly too wide. Beyond those, CsF's was 0.8 too narrow. Those tests extrapolated the basis, where this calculation takes the DFT code's correction for it, and their errors needn't hold where compact d or f levels form a band edge. The DFT code calculates the quasiparticle levels, and r²SCAN's with and without the coupling. Our own scripts extrapolate the first in k-points, apply the DFT code's correction for the incomplete basis, interpolate them onto the crystal's denser bands, and add the coupling's effect.", "caveats": ["No parameter was fitted to measurement, but r²SCAN is G₀W₀'s usual start here because it came nearest to measured gaps in tests, which may have included this crystal."]}, "notes": ["G₀W₀ from r²SCAN, by the DFT code, on the structure that r²SCAN relaxed in the DFT code, with the screening's full dependence on frequency and without phonons. Each band edge is then moved as spin–orbit coupling moves it in r²SCAN."], "caution": "Some of these results are doubtful; see the notes after them.", "values": {"band_gap_by_G₀W₀_plus_r²SCAN's_shift_by_spin–orbit_coupling_in_eV": 4.59, "least_direct_gap_by_G₀W₀_plus_r²SCAN's_shift_by_spin–orbit_coupling_in_eV": 4.61, "excess_of_the_least_direct_gap_over_the_band_gap_by_G₀W₀_plus_r²SCAN's_shift_by_spin–orbit_coupling_in_eV": 0.02}, "structure": {"origin_choice": 2, "cell": {"a": 10.095}, "sites": [["Y", "16c", 0, 0, 0], ["Ti", "16d", 0.5, 0.5, 0.5], ["O", "8a", 0.125, 0.125, 0.125], ["O", "48f", 0.4204, 0.125, 0.125]], "relaxed_in": "r²SCAN", "starting_structure": "a measured one from the Crystallography Open Database"}, "notes_on_the_results": {"notes": ["Band gap in G₀W₀, with spin–orbit coupling: 4.59 eV, indirect, from X to Γ. The least direct gap is 4.61 eV, at Γ. Other k-points, in another valley or along a flat band, lie so near an edge in energy that whether the gap is direct is too close to tell. Taken at face value, the valence band is 0.02 eV lower at Γ than at X. Without the coupling the band gap is 4.59 eV. The steps and the error that follow are of that gap.", "In r²SCAN, G₀W₀'s two edge states lie 3.28 eV apart. The quasiparticles' weights Z are 0.74 at the top and 0.74 at the bottom.", "Convergence: 27 k-points, with the screening and the empty bands cut off at 100 eV, give an unconverged 4.68 eV between the final edge states. Extrapolating the mesh, from 8 and 27 points, changes that by +0.02 eV. The DFT code's own correction for the incomplete basis, taken from two further runs on that finer mesh, one without it and one with it and with the program's own choice of bands and screening cutoff, changes those states' separation by −0.11 eV. An edge lies between the mesh's points, where the correction is interpolated. The numerical error is about ±0.25 eV, mostly from the basis. That error's share from the basis isn't measured for this crystal, but is taken as 40% of the correction, and at least 0.25 eV.", "The compact d levels of Ti converge very slowly with the basis in GW, so where they form a band edge, the gap rests on the DFT code's correction for that basis, and may be off by a few tenths of an eV. But its accuracy isn't established for Ti, where the error may be larger."], "on_the_method": {"caveats": ["The compact d levels of Ti converge very slowly with the basis in GW, so where they form a band edge, the gap rests on the DFT code's correction for that basis, and may be off by a few tenths of an eV. But its accuracy isn't established for Ti, where the error may be larger.", "An edge lies between the mesh's points, where the correction is interpolated. The numerical error is about ±0.25 eV, mostly from the basis. That error's share from the basis isn't measured for this crystal, but is taken as 40% of the correction, and at least 0.25 eV."], "uncertainty_of_the_calculation": {"band gap": "0.25 eV"}}}, "run_times": {"this_calculation": ["G₀W₀@r²SCAN quasiparticle energies with their ground state, 2 runs (22 atoms, 672 bands, 100 eV screening cutoff): 2.9 min (2×2×2 k-mesh) and 7.1 min (3×3×3 k-mesh) on 4 vCPUs (AMD EPYC).", "G₀W₀@r²SCAN quasiparticle energies without the basis correction, with their ground state (22 atoms, 3×3×3 k-mesh, 672 bands, 100 eV screening cutoff): 41 s on 4 vCPUs (Intel Xeon).", "G₀W₀@r²SCAN quasiparticle energies with the basis correction, with their ground state (22 atoms, 3×3×3 k-mesh, 502 bands, 100 eV screening cutoff): 49 s on 4 vCPUs (Intel Xeon).", "r²SCAN single point with band energies (22 atoms, 4×4×4 k-mesh, bands at 3 k-points): 8 s on 4 vCPUs (AMD EPYC).", "r²SCAN+SOC single point with band energies (22 atoms, 4×4×4 k-mesh, with a search for the band edges over many further k-points): 62 s on 16 vCPUs (AMD EPYC).", "Together these used 63 vCPU-minutes."]}}